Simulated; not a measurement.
{"material": "amorphous As₂₈In₁₂Se₆₀", "nominal_atomic_percent": {"As": 28.0, "In": 12.0, "Se": 60.0}, "how_its_cells_were_made": "A learned potential (a NEP) cooled 6 melts of about 100 atoms (starting temperature 1200 K) at 0.7 K/ps, under 0.3 GPa, and another, PET-MAD, annealed them. VASP, in r²SCAN+rVV10 without spin, then relaxed each glass's atoms and volume at 0 K. The melts were cooled under a load, which was chosen to bring six trial glasses near their measured densities. So fast a quench leaves more disorder than a real glass has, and the composition may really crystallise or unmix.", "cells": 6, "density": {"method": "The volume that VASP's r²SCAN+rVV10 gave after the learned potential's quench.", "known_error": "It was about 4% under the measured density in 32 chalcogenide glasses and films.", "g_per_cm3": 4.8}, "thermal_conductivity": {"method": "Calculated by the harmonic theory of Allen and Feldman, in r²SCAN+rVV10 without spin, by our plane-wave PAW DFT code. That relaxed each cell's atoms again at its volume, to 0.003 eV/Å, and found its force constants by perturbation theory, at 300 eV and Γ. They were interpolated to 4×4×4 wavevectors, with the long-ranged forces of the Born charges. Those forces are left out in cells 2 and 3, where the filled and empty levels at that k-point, which may be a defect's, lie within 0.5 eV, and the levels there are smeared by 0.05 eV. A mode's diffusivity sums its couplings to the others by the heat flux, and we gave that sum's delta function a Gaussian's standard deviation of 0.38 to 0.4 meV, which is four spacings of the lower half of the modes. The modes have Bose–Einstein statistics, and the structure is frozen at every temperature. Anharmonicity, the long free paths of sound waves, any electrons' heat and a film's interfaces are left out.", "known_error": "It usually reads low, and it failed its check on changes. For about 35 chalcogenide glasses and films at room temperature, it gave a median of about 0.75 of the measured value, and 0.6 to 1.15 for eight in ten. Most bulk selenides read about 0.7, as did Ge₂Sb₂Te₅, the best-measured film, while one laboratory's films and two Te-rich glasses mostly read high. It followed the changes among bulk Ge–Ga–Se glasses, but among like tellurides it did worse than assuming none. Other temperatures are unchecked, and many such glasses soften or crystallise below 600 K.", "numerical_tests": "In tests on about ten chalcogenide cells, another k-point moved the value at 300 K by up to 4%, and the recommended 500 eV by about 1% at most. Leaving out the Born charges' forces lowered it by 2 to 6%. VASP's force constants, with our own sum, gave 7% more in one cell. Twice the atoms moved GeSe₂'s by −1 ± 3%.", "cautions": ["Some of these results are doubtful; see the notes after them."], "at_300_k_w_per_m_k": 0.165, "its_standard_error_over_the_cells": 0.005, "by_cell_at_300_k_w_per_m_k": {"1": 0.166, "2": 0.168, "3": 0.146, "4": 0.159, "5": 0.169, "6": 0.181}, "thermal_diffusivity_at_300_k_mm2_per_s": 0.119, "by_temperature_w_per_m_k": {"100 K": 0.147, "150 K": 0.157, "200 K": 0.162, "250 K": 0.164, "300 K": 0.165, "400 K": 0.166, "500 K": 0.167, "600 K": 0.167}, "notes_on_the_results": {"cautions": ["In cells 1 and 2, some interpolated modes away from Γ are imaginary, and are left out."]}}, "minimum_thermal_conductivity": {"method": "Cahill and Pohl's formula, for comparison, with the speeds of sound from Voigt's averages of VASP's r²SCAN+rVV10 elastic constants. For those a learned potential proposed how the ions follow a strain.", "known_error": "It reads high. For about 35 chalcogenides, the value at 300 K was a median 1.3 times the measured one, and 1.1 to 2.1 for eight in ten. Such cells' Young's moduli average about 14% under the measured ones, so the speeds are probably a little low.", "longitudinal_and_transverse_speeds_km_per_s": [2.4, 1.26], "at_300_k_w_per_m_k": 0.29, "at_high_temperature_w_per_m_k": 0.29}, "thermodynamics": {"method": "Our harmonic sums over the same r²SCAN+rVV10 modes of our DFT code, at constant volume.", "known_error": "They weren't checked against measurements. They leave out anharmonicity, expansion, the glass transition and the configurational entropy.", "heat_capacity_j_per_g_k": {"100 K": 0.218, "150 K": 0.257, "200 K": 0.275, "250 K": 0.285, "300 K": 0.29, "400 K": 0.296, "500 K": 0.299, "600 K": 0.3}, "vibrational_entropy_at_300_k_j_per_k_and_mole_of_atoms": 42.0, "zero_point_energy_mev_per_atom": 25.1}, "vibrations": {"method": "Our sums over the same harmonic r²SCAN+rVV10 modes and Allen–Feldman diffusivities of our DFT code, with the cells pooled. A participation ratio is 1 where all atoms share a mode's energy equally.", "known_error": "They weren't checked against measurements. In four cells of various glasses, VASP's wavenumbers agreed within about 5 cm⁻¹ (root mean square). So small a cell describes the lowest band poorly, and overstates a localised mode's participation ratio.", "columns": ["per cent of the modes", "their mean diffusivity in mm²/s", "per cent of the conductivity at 300 K", "their mean participation ratio at Γ", "per cent of the infrared intensity at Γ, by the Born charges of cells 1, 4, 5 and 6"], "by_wavenumber_per_cm": {"0 to 20": [2.3, 0.494, 9.9, 0.37, 0.4], "20 to 40": [8.5, 0.301, 22.5, 0.47, 1.7], "40 to 60": [11.2, 0.207, 20.4, 0.47, 2.7], "60 to 80": [11.2, 0.156, 15.3, 0.46, 4.3], "80 to 100": [9.9, 0.121, 10.4, 0.43, 4.6], "100 to 120": [7.7, 0.087, 5.8, 0.36, 5.0], "120 to 140": [5.8, 0.055, 2.7, 0.26, 4.3], "140 to 160": [4.7, 0.041, 1.6, 0.17, 8.4], "160 to 180": [5.5, 0.038, 1.8, 0.16, 12.5], "180 to 200": [4.8, 0.042, 1.7, 0.16, 12.7], "200 to 220": [6.6, 0.043, 2.3, 0.19, 19.0], "220 to 240": [7.8, 0.043, 2.7, 0.2, 10.8], "240 to 260": [8.0, 0.031, 2.0, 0.16, 7.3], "260 to 280": [5.1, 0.023, 0.9, 0.11, 4.5], "280 to 300": [0.7, 0.006, 0.0, 0.06, 1.0], "300 to 320": [0.1, 0.006, 0.0, 0.02, 0.7]}}, "dielectric_response": {"method": "Perturbation theory in r²SCAN+rVV10 by our DFT code, on one shifted k-point, with the ions' part from the harmonic modes at Γ. One soft mode can dominate that part in a cell, so these are medians over cells 1, 4, 5 and 6.", "known_error": "These weren't checked against measurements, and defect levels in a quenched cell's gap can inflate them. In 99 chalcogenide cells the electronic constant was a median 6% above that of a method in VASP, and the static one 9%. In cell 6, the program warned that the k-points may be too few for this response.", "electronic_dielectric_constant": 8.82, "static_dielectric_constant": 17.9, "mean_born_charges_e": {"As": 1.96, "In": 3.13, "Se": -1.54}}, "run_times": ["r²SCAN+rVV10 relaxation, perturbation theory with a field and Allen–Feldman sums in our DFT code, 4 runs (100 atoms): 1,021 to 1,093 s each on 16 vCPUs (AMD EPYC).", "r²SCAN+rVV10 relaxation, perturbation theory and Allen–Feldman sums in our DFT code, 2 runs (100 atoms): 914 to 965 s each on 16 vCPUs (AMD EPYC)."]}